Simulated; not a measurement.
{"material": "amorphous SiO₂/largely crystalline HfO₂ with an oxide layer of 50% Po and 50% Zr", "family": "dipole layers between amorphous silica and largely crystalline hafnia", "design": {"dopant": "Zr", "codopant": "Po", "share": 50}, "added_cations_1e14_per_cm2": {"Po": 3.63, "Zr": 3.63}, "method": "Learned potentials made this structure. NEP89 quenched the two films, and PET-MAD relaxed them, and then, with every mass set to 25 u, melted the middle of the stack at 5000 K, held it at 3200 K for 4.5 ps, cooled it to 1400 K in 9 ps and then to 100 K, and relaxed it. r²SCAN at 500 eV (PAW, Γ point, dipole correction) then relaxed it for up to 12 steps, towards 0.12 eV/Å. Atoms tagged 0 stayed where the potentials put them, and those tagged 2 moved as one body. The undoped stacks' and crystalline oxides' values were calculated beforehand in the DFT code, with the same PAW files. A threshold shift is the vacuum step of a blank, which is the same stack with a layer of HfO₂, less this stack's.", "check_against_measurements": "This method missed its check: for six elements, differences between mean shifts were 0.32 V off, where 0.25 was allowed and predicting no change gives 0.44. That supports a large change's direction, and not its size. The other quantities are unchecked. No measured shift was compared for Po. No measured shift was compared for Zr.", "limits": "There is no silicon channel, gate metal or fixed charge, and the layer was put at the interface by hand. The potentials have no explicit long-range electrostatics. PET-MAD's energies favour large dipoles more than r²SCAN's do, so it probably exaggerates differences between layers. The slab's free faces can set its gap. The melt's height is fixed by an assumed volume for each oxide, which the added thickness mostly repeats.", "note": "This is one small glass. Its step scatters from glass to glass by 0.6 to 1.2 V, depending on the layer, so only the mean of many is a prediction. A state's shares are as the DFT code divides it among the atoms, and another division would give other shares.", "zero_of_the_shifts": "The blank only adds HfO₂ to HfO₂, which should shift nothing, yet its vacuum step lies 0.26 ± 0.05 V from that of the stack with no layer, for an unknown cause. So the zero of these shifts is unsure by about that much, and those from the blank were mostly more negative than the measured ones.", "threshold_shift_of_all_cells_V": {"mean": -0.656, "standard_error": 0.065, "cells": 125, "mean_from_the_stack_with_no_layer": -0.385}, "r2SCAN": {"vacuum_step_hafnia_less_silica_eV": -1.568, "slab_gap_eV": 2.774, "highest_filled_state_shares": {"O": 0.93, "Si": 0.0, "Hf": 0.04, "Zr": 0.02, "Po": 0.0}, "lowest_empty_state_shares": {"O": 0.44, "Si": 0.0, "Hf": 0.07, "Zr": 0.02, "Po": 0.47}, "threshold_shift_V": -0.003, "largest_force_left_eV_per_angstrom": 0.159, "dopants": {"Po": {"effective_coordination_number": 3.93, "oxygen_bond_angstrom": 2.113, "share_of_its_oxygens_on_Si": 0.47, "share_of_its_oxygens_on_Hf": 0.65}, "Zr": {"effective_coordination_number": 4.87, "oxygen_bond_angstrom": 2.079, "share_of_its_oxygens_on_Si": 0.5, "share_of_its_oxygens_on_Hf": 0.55}}, "Si_O_Si_bridges": 40, "oxygens_on_one_Si": 16, "O_O_bonds": 0}, "structure_from_the_learned_potentials": {"cell_angstrom": [10.5, 10.5, 29.0], "elements": "O Si Si O O Si Si O O Si O O O O O O Si Si O O O O O Si O O O O O Si O O Si Si Si O O O O O Si O Si O O Si O Si O O O O O O Si Si Si O Si O Si O O O O O Si Si Si O O O O O O O Hf O O Hf Hf O Hf O Hf O O Hf O O O Hf O O Hf O Hf O O Hf O O O O Hf O O O Hf Hf O O O Hf O Hf O Hf O O O Hf O Hf O Hf O O O Hf O O Hf O O Hf O Hf O O O Hf O O O O O O Zr O O O O Po Po O Zr O O O O Po O O O Po Zr Zr", "tags": "011101101001001000001100111100000101100011010011010001100011010011011000122121121211212112122221111211222212211222212111211221121211122122112122111111111111111111111111", "positions_angstrom": [[3.617, 1.126, 7.24], [6.018, 1.006, 14.127], [8.503, 9.526, 14.148], [8.89, 1.373, 10.359], [2.63, 7.328, 5.414], [5.914, 2.839, 11.724], [1.586, 1.128, 10.491], [6.095, 4.151, 5.651], [4.505, 6.609, 13.271], [1.507, 3.139, 6.036], [9.418, 0.23, 5.868], [1.999, 8.058, 9.945], [2.141, 4.634, 5.798], [0.182, 6.115, 5.86], [2.905, 5.73, 11.144], [10.441, 2.784, 5.704], [6.279, 2.517, 5.841], [1.749, 6.162, 6.19], [7.219, 9.412, 6.719], [8.988, 1.961, 7.79], [2.302, 10.481, 11.416], [7.335, 0.064, 13.874], [2.459, 2.173, 5.14], [8.832, 9.543, 6.82], [8.692, 2.174, 16.655], [4.76, 8.263, 11.111], [7.388, 3.272, 12.221], [0.514, 6.018, 10.487], [9.32, 8.074, 6.424], [2.61, 7.685, 8.509], [4.846, 8.746, 6.181], [6.202, 2.205, 7.44], [6.778, 5.261, 6.641], [8.201, 2.729, 15.175], [9.443, 6.507, 6.796], [0.656, 0.749, 9.234], [8.93, 0.834, 19.338], [1.699, 2.822, 7.631], [9.465, 6.393, 8.427], [7.808, 2.2, 5.389], [8.41, 7.334, 12.395], [5.957, 2.792, 10.068], [3.26, 8.761, 5.957], [8.656, 6.855, 10.906], [5.09, 1.649, 5.124], [9.194, 1.832, 6.166], [2.895, 1.832, 9.811], [1.725, 6.884, 11.043], [9.324, 9.931, 8.319], [9.132, 4.304, 10.152], [3.969, 6.852, 8.823], [2.619, 8.9, 7.435], [6.53, 4.688, 8.141], [1.578, 7.533, 12.497], [5.403, 7.055, 12.049], [3.077, 2.262, 8.268], [6.088, 8.315, 7.087], [6.265, 6.781, 6.596], [9.52, 5.838, 9.944], [0.785, 2.113, 11.467], [3.602, 1.123, 5.61], [6.823, 7.433, 12.753], [8.343, 5.433, 6.297], [1.749, 6.509, 7.797], [3.887, 0.858, 17.773], [1.552, 6.374, 20.277], [5.746, 3.326, 8.518], [9.539, 0.915, 8.968], [5.164, 7.413, 9.747], [5.972, 8.356, 8.719], [3.092, 10.142, 5.107], [4.138, 3.494, 8.368], [1.051, 9.819, 20.074], [0.232, 8.059, 21.87], [0.281, 9.81, 23.824], [4.938, 0.265, 15.078], [1.647, 9.809, 22.35], [4.71, 3.879, 12.166], [6.651, 2.328, 14.916], [6.896, 2.802, 22.368], [0.308, 7.942, 19.745], [5.485, 1.057, 21.88], [2.763, 6.9, 14.206], [4.12, 2.85, 19.421], [9.488, 4.553, 23.46], [7.127, 4.546, 18.353], [8.34, 9.806, 23.89], [0.56, 4.551, 19.773], [1.697, 1.148, 14.308], [8.007, 4.552, 22.081], [6.677, 6.272, 20.251], [6.896, 6.303, 22.368], [3.083, 9.807, 23.884], [8.342, 6.306, 23.89], [1.647, 2.808, 22.347], [6.594, 0.944, 18.212], [5.16, 8.25, 19.709], [4.105, 9.87, 20.064], [8.854, 8.258, 19.538], [6.899, 9.804, 22.363], [7.999, 8.384, 15.189], [6.638, 9.803, 20.244], [5.526, 2.802, 23.84], [5.48, 4.552, 21.882], [1.646, 6.309, 22.349], [2.762, 8.059, 22.066], [3.95, 8.439, 17.839], [8.01, 8.054, 22.076], [9.486, 8.055, 23.46], [5.447, 4.615, 19.602], [9.71, 5.97, 19.407], [5.482, 8.048, 21.881], [8.34, 2.802, 23.893], [9.488, 1.056, 23.458], [5.527, 6.3, 23.84], [0.307, 1.446, 15.75], [0.23, 4.557, 21.868], [5.138, 0.984, 19.678], [1.563, 9.899, 16.386], [4.251, 6.411, 19.596], [0.283, 2.808, 23.825], [0.371, 1.206, 19.608], [6.578, 2.779, 20.185], [4.229, 4.556, 23.462], [5.525, 9.804, 23.831], [3.04, 6.486, 17.927], [1.852, 4.669, 18.2], [2.764, 1.056, 22.064], [9.651, 3.196, 19.329], [4.229, 8.055, 23.462], [6.636, 8.09, 18.2], [0.74, 6.785, 15.071], [7.937, 2.57, 18.58], [2.76, 4.561, 22.066], [0.282, 6.306, 23.826], [7.855, 9.776, 18.541], [0.235, 1.062, 21.868], [4.23, 1.055, 23.46], [9.468, 9.515, 17.393], [1.506, 2.76, 20.279], [8.013, 1.055, 22.073], [7.967, 6.507, 18.699], [3.084, 2.807, 23.876], [3.083, 6.309, 23.881], [2.885, 8.994, 14.299], [8.873, 6.291, 13.607], [4.397, 4.733, 17.764], [2.312, 4.893, 13.879], [9.292, 2.951, 11.608], [5.534, 1.488, 12.628], [3.406, 6.653, 16.021], [8.47, 4.358, 15.172], [0.773, 3.387, 15.685], [2.643, 3.938, 12.098], [7.488, 6.343, 15.192], [9.894, 10.055, 14.84], [0.125, 4.837, 14.514], [8.742, 6.505, 16.762], [9.357, 2.138, 14.208], [8.995, 8.809, 12.743], [1.058, 1.653, 17.748], [3.082, 3.016, 17.606], [1.168, 7.548, 17.903], [5.814, 6.205, 10.665], [0.054, 4.262, 12.67], [1.417, 9.936, 13.188], [0.177, 8.445, 16.328], [3.603, 9.9, 16.443]]}, "structure_after_r2SCAN": {"cell_angstrom": [10.5, 10.5, 29.0], "elements": "O Si Si O O Si Si O O Si O O O O O O Si Si O O O O O Si O O O O O Si O O Si Si Si O O O O O Si O Si O O Si O Si O O O O O O Si Si Si O Si O Si O O O O O Si Si Si O O O O O O O Hf O O Hf Hf O Hf O Hf O O Hf O O O Hf O O Hf O Hf O O Hf O O O O Hf O O O Hf Hf O O O Hf O Hf O Hf O O O Hf O Hf O Hf O O O Hf O O Hf O O Hf O Hf O O O Hf O O O O O O Zr O O O O Po Po O Zr O O O O Po O O O Po Zr Zr", "tags": "011101101001001000001100111100000101100011010011010001100011010011011000122121121211212112122221111211222212211222212111211221121211122122112122111111111111111111111111", "positions_angstrom": [[3.617, 1.126, 7.24], [5.987, 1.151, 14.047], [8.544, 9.73, 13.907], [8.883, 1.416, 10.369], [2.63, 7.328, 5.414], [5.874, 2.947, 11.684], [1.57, 1.176, 10.489], [6.095, 4.151, 5.651], [4.567, 6.645, 13.289], [1.507, 3.139, 6.036], [9.418, 0.23, 5.868], [2.011, 8.124, 9.923], [2.141, 4.634, 5.798], [0.182, 6.115, 5.86], [2.791, 5.772, 11.115], [10.441, 2.784, 5.704], [6.279, 2.517, 5.841], [1.749, 6.162, 6.19], [7.219, 9.412, 6.719], [8.988, 1.961, 7.79], [2.254, 10.533, 11.429], [7.272, 0.16, 13.81], [2.459, 2.173, 5.14], [8.832, 9.543, 6.82], [8.681, 2.396, 16.406], [4.72, 8.307, 11.091], [7.341, 3.419, 12.179], [0.356, 6.284, 10.633], [9.32, 8.074, 6.424], [2.61, 7.685, 8.509], [4.846, 8.746, 6.181], [6.202, 2.205, 7.44], [6.778, 5.261, 6.641], [8.156, 2.946, 14.939], [9.443, 6.507, 6.796], [0.634, 0.763, 9.252], [8.837, 1.164, 19.138], [1.699, 2.822, 7.631], [9.465, 6.393, 8.427], [7.808, 2.2, 5.389], [8.366, 7.503, 12.239], [5.961, 2.809, 10.052], [3.26, 8.761, 5.957], [8.456, 6.953, 10.764], [5.09, 1.649, 5.124], [9.194, 1.832, 6.166], [2.886, 1.851, 9.81], [1.699, 7.008, 11.06], [9.324, 9.931, 8.319], [9.156, 4.376, 10.2], [3.969, 6.852, 8.823], [2.619, 8.9, 7.435], [6.53, 4.688, 8.141], [1.67, 7.709, 12.496], [5.4, 7.143, 12.044], [3.077, 2.262, 8.268], [6.088, 8.315, 7.087], [6.265, 6.781, 6.596], [9.454, 5.922, 9.954], [0.795, 2.217, 11.435], [3.602, 1.123, 5.61], [6.808, 7.62, 12.735], [8.343, 5.433, 6.297], [1.749, 6.509, 7.797], [3.812, 1.131, 17.6], [1.554, 6.669, 20.004], [5.746, 3.326, 8.518], [9.522, 0.922, 8.972], [5.151, 7.432, 9.743], [5.972, 8.356, 8.719], [3.092, 10.142, 5.107], [4.138, 3.494, 8.368], [1.007, 10.124, 19.868], [0.195, 8.364, 21.643], [0.244, 10.116, 23.597], [4.936, 0.451, 15.037], [1.61, 10.114, 22.122], [4.631, 3.939, 12.102], [6.609, 2.507, 14.774], [6.859, 3.107, 22.141], [0.263, 8.245, 19.564], [5.448, 1.362, 21.652], [2.813, 7.044, 14.172], [4.053, 3.107, 19.311], [9.45, 4.858, 23.233], [7.069, 4.874, 18.096], [8.303, 10.112, 23.663], [0.458, 4.85, 19.554], [1.757, 1.377, 14.272], [7.97, 4.857, 21.854], [6.643, 6.595, 20.023], [6.859, 6.608, 22.141], [3.046, 10.112, 23.657], [8.304, 6.611, 23.663], [1.61, 3.113, 22.12], [6.53, 1.275, 17.954], [5.146, 8.537, 19.49], [4.09, 10.151, 19.89], [8.867, 8.63, 19.151], [6.862, 10.109, 22.136], [8.3, 8.542, 15.011], [6.619, 10.104, 19.979], [5.489, 3.107, 23.613], [5.443, 4.857, 21.654], [1.609, 6.614, 22.122], [2.725, 8.364, 21.838], [3.869, 8.692, 17.729], [7.973, 8.359, 21.849], [9.449, 8.36, 23.232], [5.406, 4.906, 19.397], [9.593, 6.315, 19.434], [5.444, 8.353, 21.654], [8.303, 3.107, 23.666], [9.451, 1.361, 23.232], [5.49, 6.606, 23.613], [0.232, 1.582, 15.653], [0.193, 4.863, 21.641], [5.104, 1.257, 19.478], [1.476, 10.005, 16.084], [4.22, 6.696, 19.469], [0.246, 3.113, 23.598], [0.279, 1.483, 19.421], [6.562, 3.096, 19.946], [4.192, 4.861, 23.235], [5.488, 10.11, 23.604], [2.91, 6.719, 17.897], [1.723, 4.935, 17.977], [2.727, 1.362, 21.836], [9.603, 3.516, 19.001], [4.192, 8.36, 23.235], [6.622, 8.383, 17.93], [0.719, 7.03, 14.932], [7.87, 2.887, 18.32], [2.723, 4.866, 21.839], [0.245, 6.611, 23.599], [7.808, 10.132, 18.221], [0.198, 1.367, 21.641], [4.193, 1.36, 23.233], [9.403, 10.089, 17.002], [1.426, 3.065, 20.043], [7.976, 1.36, 21.846], [7.943, 6.818, 18.507], [3.046, 3.113, 23.649], [3.046, 6.614, 23.654], [3.123, 9.136, 14.253], [8.9, 6.466, 13.432], [4.294, 4.976, 17.657], [2.311, 5.039, 13.879], [9.272, 2.987, 11.633], [5.502, 1.573, 12.549], [3.32, 6.84, 16.003], [8.411, 4.583, 15.0], [0.654, 3.54, 15.555], [2.565, 4.02, 12.116], [7.563, 6.551, 15.036], [9.916, 10.356, 14.492], [0.146, 5.042, 14.402], [8.834, 6.733, 16.602], [9.261, 2.368, 13.91], [8.958, 8.996, 12.492], [1.027, 1.81, 17.572], [2.99, 3.24, 17.514], [1.015, 7.837, 17.712], [5.801, 6.255, 10.697], [0.135, 4.384, 12.596], [1.563, 10.073, 13.276], [-0.025, 8.619, 16.135], [3.526, 10.103, 16.31]]}, "run_times": ["melt and quench of 2 cells with the learned potential PET-MAD, 64 runs (168 atoms): 2,238 to 5,325 s each on 4 vCPUs (AMD EPYC, Intel Xeon).", "r²SCAN relaxation, 127 runs (168 atoms): 553 to 5,381 s each on 16 vCPUs (AMD EPYC, Intel Xeon).", "HSE06 single point, 4 runs (168 atoms): 785 to 1,457 s each on 16 vCPUs (AMD EPYC, Intel Xeon)."]}